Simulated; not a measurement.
{"formula": "In5P3S3", "space_group": "Pmm2", "property": "second-order optical susceptibility", "method": {"name": "r²SCAN perturbation theory to third order, for the electrons at low frequency with the ions held, on the structure from r²SCAN+rVV10", "program": "The DFT code, with our own scripts for the figures over directions", "known_error": "In our tests on CdTe, ZnGeP₂, GaAs and ZnO, whose gaps in r²SCAN are under 1.5 eV, the largest entries were 1.2, 1.2, 1.35 and 3.2 times those measured with infrared light (ZnO's by Zu et al., arXiv:2304.14532), and a smaller entry was far rougher."}, "notes": ["The response has local fields but no excitons, and keeps r²SCAN's own gap, which is about 1.2 eV on its k-mesh, though a mesh can miss the band edges.", "d is half of χ⁽²⁾, in Voigt's notation with x, y and z along a, b and c. Symmetry, and Kleinman's at low frequency, gives the entries that aren't listed, and all change sign in the inverted crystal.", "A powder's d is Kurtz and Perry's root mean square over orientations, which ignores phase matching. The largest d is a size, without its sign.", "Miller's ratio is the powder's d over the cube of the mean linear susceptibility.", "A direction in square brackets is a lattice vector's.", "The remaining notes are on the crystal's structure and ground state.", "The gap in r²SCAN+rVV10 is typically 20 to 30% too narrow, by our tests."], "structure": {"cell": {"a": 4.084, "b": 12.206, "c": 5.789}, "sites": [["In", "1a", 0, 0, 0], ["In", "2g", 0, 0.3456, 0.0117], ["In", "2h", 0.5, 0.1722, 0.5046], ["P", "1c", 0.5, 0, 0.2577], ["P", "2g", 0, 0.174, 0.761], ["S", "1b", 0, 0.5, 0.7552], ["S", "2h", 0.5, 0.3451, 0.2736]], "relaxed_in": "r²SCAN+rVV10", "starting_structure": "a calculated one, made by putting other elements into a structure from the Materials Project or the Crystallography Open Database and relaxing it with the learned potential PET-OMat"}, "values": {"powder_d_pm_per_V": 30.7, "largest_d_with_pump_and_harmonic_polarised_alike_pm_per_V": 47.0, "light_polarised_for_that_d": "along [201]", "d_pm_per_V": {"d31": 39.6, "d32": -32.1, "d33": 6.08}, "refractive_indices_for_light_polarised": {"along a": 2.72, "along b": 2.664, "along c": 2.678}, "miller_ratio_pm_per_V": 0.128}, "ground_state": {"method": "r²SCAN+rVV10", "program": "dft", "energy_above_hull_meV_per_atom": 42, "magnetic_order": "none"}, "run_times": {"this_property": ["r²SCAN DFPT Raman tensors and χ⁽²⁾ with their ground state (11 atoms, 48 k-points, 1,056-point k-mesh for the density and further k-points of its own for the field's response): 17 min on 16 vCPUs (AMD EPYC)."]}}